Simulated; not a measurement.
{"formula": "FeAuBr4", "space_group": "P-42c", "property": "Bader charges", "method": {"name": "r²SCAN+U+rVV10 (U = 2.5 eV on Fe), with Bader's analysis of the density", "program": "our DFT code", "known_error": "In our tests on over 100 crystals, our DFT code's and VASP's mean charges of an element differed by 0.01 e in the median, and by about 0.3 e at most, in perchlorates, where our DFT code's match a calculation with all the electrons."}, "notes": ["A Bader charge is not an oxidation state: in a salt it's usually smaller, and in an alloy it also counts how the atoms share the space.", "Our own script averages the atoms' charges, and gives any maximum of the density on a bond between two like atoms of a non-metal or metalloid to those atoms.", "The values leave out spin–orbit coupling.", "The remaining notes are on the crystal's structure and ground state.", "In our tests on five chlorides and bromides, the gap in r²SCAN with a U was up to 1.5 eV too narrow.", "r²SCAN+U+rVV10 can choose the wrong magnetic order, or give one to a crystal that really has none."], "values": {"mean_charges_e": {"Fe": 1.39, "Au": 0.29, "Br": -0.42}, "mean_basin_volumes_Å3": {"Fe": 12.6, "Au": 27.4, "Br": 35.5}}, "structure": {"cell": {"a": 5.743, "c": 11.042}, "sites": [["Fe", "2b", 0.5, 0, 0.25], ["Au", "2e", 0, 0, 0], ["Br", "8n", 0.2612, 0.2742, 0.6326]], "relaxed_in": "r²SCAN+U+rVV10 (U = 2.5 eV on Fe)", "starting_structure": "a calculated one from the Alexandria database"}, "ground_state": {"method": "r²SCAN+U+rVV10", "program": "our DFT code", "energy_above_hull_meV_per_atom": 130, "magnetic_order": "antiferromagnetic"}, "run_times": {"this_property": ["Our DFT code, r²SCAN+U+rVV10 single point with Bader charges (12 atoms, 100 k-points, spin-polarised): 83 s on 16 vCPUs (Intel Xeon)."]}}